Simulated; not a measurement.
{"formula": "Pb4FeSb6S14", "space_group": "P2_1/c", "property": "the elastic constants, and the bulk, shear and Young's moduli, in HSE06+D3", "method": {"name": "small strains in HSE06, starting from the crystal as relaxed in HSE06+D3", "program": "dft", "run_in": "HSE06+D3", "as_run": ["The DFT code strained the relaxed crystal in HSE06+D3. Its stresses aren't corrected for its coarse k-mesh, since we make no such correction for a magnetic insulator."], "by_quantity": ["bulk modulus, elastic constant C₁₁, elastic constant C₁₂, elastic constant C₁₃, elastic constant C₃₃, elastic constant C₄₄, elastic constant C₆₆, isotropic Poisson's ratio, isotropic shear modulus, isotropic Young's modulus: HSE06+D3; near a switch in D3"], "in_general": "The crystal is relaxed in HSE06, with D3 dispersion if its ground state is in HSE06+D3 or has layers, chains or molecules, and strained slightly along each independent direction, in its magnetic order. Each cell's atoms are relaxed on a coarse k-mesh, and r²SCAN's change of stress on a fine one corrects for that, except in magnetic, correlated or nearly gapless insulators. The moduli are Hill's means at 0 K. The DFT code relaxes the crystal and each strained cell's atoms, and gives the stresses. Our own scripts combine them and fit the constants."}, "notes": ["The DFT code strained the relaxed crystal in HSE06+D3. Its stresses aren't corrected for its coarse k-mesh, since we make no such correction for a magnetic insulator."], "caution": "Some of these results are doubtful; see the notes after them.", "values": {"bulk_modulus_in_HSE06+D3_in_GPa": "45 (near a switch in D3)", "shear_modulus_in_HSE06+D3_in_GPa": "23 (near a switch in D3)", "Young's_modulus_in_HSE06+D3_in_GPa": "59 (near a switch in D3)"}, "structure": {"cell": {"a": 3.96, "b": 18.779, "c": 15.397, "beta": 91.5}, "sites": [["Pb", "4e", 0.0285, 0.1401, 0.1784], ["Pb", "4e", 0.0501, 0.2384, 0.4233], ["Fe", "2a", 0, 0, 0], ["Sb", "4e", 0.399, 0.657, 0.8685], ["Sb", "4e", 0.3843, 0.5464, 0.1016], ["Sb", "4e", 0.4094, 0.0638, 0.8178], ["S", "4e", 0.0158, 0.6068, 0.5804], ["S", "4e", 0.0239, 0.0037, 0.285], ["S", "4e", 0.0408, 0.0997, 0.5047], ["S", "4e", 0.0738, 0.2015, 0.7246], ["S", "4e", 0.441, 0.731, 0.4471], ["S", "4e", 0.4572, 0.6577, 0.183], ["S", "4e", 0.4816, 0.544, 0.4048]], "relaxed_in": "HSE06+D3", "starting_structure": "a measured one from the Crystallography Open Database"}, "notes_on_the_results": {"notes": ["Elastic constants in GPa (atoms relaxed under strains of about 1%, x along a and y in the plane of a and b): C₁₁ = 74.3, C₁₂ = 24.6, C₁₃ = 38.5, C₂₂ = 76.2, C₂₃ = 28.4, C₃₃ = 73.7, C₄₄ = 27.9, C₅₅ = 33.6, C₆₆ = 15.7, C₁₅ = 8.4, C₂₅ = 4.0, C₃₅ = 1.4, C₄₆ = −0.1.", "A polycrystal, by Hill's mean: bulk modulus 44.8 GPa, shear modulus 23.2 GPa, Young's modulus 59.4 GPa, Poisson's ratio 0.28."], "on_the_method": {"caveats": ["D3's coefficients change steeply with this crystal's size, which may have given it a false cell, energy, modulus or magnetic order."]}}, "run_times": {"this_calculation": ["HSE06+D3 relaxation in a fixed cell for the elastic constants, 9 runs (50 atoms, 4 k-points, spin-polarised): from 5.8 min (6 steps) to 13 min (9 steps) on 32 vCPUs (Intel Xeon), summing to 77 min."]}}